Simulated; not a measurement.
{"formula": "CoVBr6", "space_group": "C2/m", "property": "Bader charges", "method": {"name": "r²SCAN+U+rVV10 (U = 2.3 eV on Co and 1 eV on V), with Bader's analysis of the density", "program": "our DFT code", "known_error": "In our tests on over 100 crystals, our DFT code's and VASP's mean charges of an element differed by 0.01 e in the median, and by about 0.3 e at most, in perchlorates, where our DFT code's match a calculation with all the electrons."}, "notes": ["A Bader charge is not an oxidation state: in a salt it's usually smaller, and in an alloy it also counts how the atoms share the space.", "Our own script averages the atoms' charges, and gives any maximum of the density on a bond between two like atoms of a non-metal or metalloid to those atoms.", "The remaining notes are on the crystal's structure and ground state.", "In our tests on five chlorides and bromides, the gap in r²SCAN with a U was up to 1.5 eV too narrow.", "r²SCAN+U+rVV10 can choose the wrong magnetic order, or give one to a crystal that really has none."], "caution": "The crystal's structure or ground state is in some doubt; see the notes after the results.", "values": {"mean_charges_e": {"Co": 1.11, "V": 1.73, "Br": -0.47}, "mean_basin_volumes_Å3": {"Co": 11.1, "V": 9.2, "Br": 33.4}}, "structure": {"cell": {"a": 6.409, "b": 11.165, "c": 6.174, "beta": 89.21}, "sites": [["Co", "2a", 0, 0, 0], ["V", "2c", 0, 0, 0.5], ["Br", "4i", 0.3137, 0, 0.2644], ["Br", "8j", 0.1533, 0.1558, 0.7402]], "relaxed_in": "r²SCAN+U+rVV10 (U = 2.3 eV on Co and 1 eV on V)", "starting_structure": "a calculated one from the Alexandria database"}, "ground_state": {"method": "r²SCAN+U+rVV10", "program": "our DFT code", "energy_above_hull_meV_per_atom": 72, "magnetic_order": "antiferromagnetic", "kind_of_order_is_decided_in_this_method": false}, "notes_on_the_results": {"notes": ["The remaining notes are on the crystal's structure and ground state.", "The magnetic order is undecided, since a last start reached a state below the one that is given, and no other orders were tried there.", "Relaxed from the opposed order's symmetrised structure and larger moments, the crystal reaches a state with parallel spins that lies 2.1 meV per Co or V atom below the state that is given, with a gap of about 0.5 eV."]}, "run_times": {"this_property": ["Our DFT code, r²SCAN+U+rVV10 single point with Bader charges (16 atoms, 90 k-points, spin-polarised): 62 s on 16 vCPUs (Intel Xeon)."]}}